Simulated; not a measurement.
{"formula": "La4ZnGe3", "space_group": "Pmm2", "property": "relaxed structure and formation energy", "method": {"name": "r²SCAN", "program": "dft", "known_error": "On alloys and other crystals with few anions or none in our tests, it missed measured formation enthalpies by 0.05 eV per atom and volumes by 1.5% on average. Its competing phases and elements may have used any of our builds. Put on one zero, their energies agreed within 0.13 meV per atom in nine of ten, but about one magnetic run in fifty ended in another state."}, "notes": ["A learned potential took the relaxation's first steps, and DFT finished it. No distortion of lower symmetry was looked for, except any that an order of spins or orbitals brings, so the crystal may be unstable against one.", "The hull is built from a list of measured and predicted phases of these elements, in the same method. Most of those were relaxed by a learned potential and then loosely by DFT, which in a few left the potential's cell as it was.", "The states at the Fermi level are averaged over about 0.1 eV.", "A label such as La1 counts that element's sites, in the structure's order.", "The formation energy is relative to double hcp La, hcp Zn and diamond Ge.", "Our list of phases has no other structure of this formula, so none was compared.", "r²SCAN can give a metal moments that are too large, or that the real one lacks, and can choose the wrong order."], "structure": {"cell": {"a": 4.183, "b": 4.522, "c": 11.555}, "sites": [["La", "1a", 0, 0, 0], ["La", "1b", 0, 0.5, 0.496], ["La", "1c", 0.5, 0, 0.2806], ["La", "1d", 0.5, 0.5, 0.7816], ["Zn", "1a", 0, 0, 0.7048], ["Ge", "1b", 0, 0.5, 0.2135], ["Ge", "1c", 0.5, 0, 0.5679], ["Ge", "1d", 0.5, 0.5, 0.067]], "relaxed_in": "r²SCAN", "before_relaxation": {"source": "a calculated one from the Alexandria database", "space_group": "Pmm2", "cell": {"a": 4.197, "b": 4.54, "c": 11.477}, "sites": [["La", "1a", 0, 0, 0], ["La", "1b", 0, 0.5, 0.4977], ["La", "1c", 0.5, 0, 0.277], ["La", "1d", 0.5, 0.5, 0.7788], ["Zn", "1a", 0, 0, 0.7052], ["Ge", "1b", 0, 0.5, 0.2152], ["Ge", "1c", 0.5, 0, 0.5639], ["Ge", "1d", 0.5, 0.5, 0.0631]]}}, "values": {"formation_energy_eV_per_atom": -0.804, "energy_above_hull_meV_per_atom": 89, "cohesive_energy_eV_per_atom": 4.41, "band_gap_eV": 0.0, "states_at_fermi_level_per_eV_per_atom": 0.47, "unenhanced_sommerfeld_coefficient_mJ_per_K2_per_mol_of_atoms": 1.1, "density_g_per_cm3": 6.37, "volume_Å3_per_atom": 27.32, "magnetic_order": "ferromagnetic", "kind_of_order_is_decided_in_this_method": true, "net_moment_μB_per_formula_unit": 1.76, "dimensions_of_bonding": 3, "is_polar": true, "nearest_neighbours_Å": {"Zn–Ge": 2.62, "Ge–Ge": 2.69, "La–Ge": 3.18, "La–Zn": 3.21}, "neighbours": {"La1": "6 Ge (4 at 3.18 and 2 at 3.35 Å), 1 Zn at 3.41 Å and 6 La (2 at 3.86 and 4 at 3.98 Å)", "La2": "5 Ge (4 at 3.19 and 1 at 3.26 Å), 2 Zn at 3.31 Å and 6 La (2 at 3.91 and 4 at 3.96 Å)", "La3": "7 Ge (4 at 3.18, 1 at 3.32 and 2 at 3.35 Å) and 6 La (2 at 3.86 and 4 at 3.96 Å)", "La4": "4 Zn at 3.21 Å, 3 Ge (1 at 3.30 and 2 at 3.35 Å) and 6 La (2 at 3.91 and 4 at 3.98 Å)", "Zn": "2 Ge at 2.62 Å (106° apart) and 7 La (4 at 3.21, 2 at 3.31 and 1 at 3.41 Å)", "Ge1 and Ge3": "2 Ge at 2.69 Å (102° apart) and 7 La at 3.18 to 3.35 Å", "Ge2": "2 Zn at 2.62 Å (106° apart) and 7 La (4 at 3.19, 1 at 3.32 and 2 at 3.35 Å)"}, "lowest_mixture_of_other_formulas": [{"formula": "La4Ge3", "space_group": "I-43d", "share_of_atoms": 0.75, "formation_energy_eV_per_atom": -0.974, "structure_is_by_analogy": true}, {"formula": "La2Zn5Ge", "space_group": "Cmcm", "share_of_atoms": 0.143, "formation_energy_eV_per_atom": -0.537, "structure_is_by_analogy": true}, {"formula": "LaZnGe", "space_group": "P6_3/mmc", "share_of_atoms": 0.107, "formation_energy_eV_per_atom": -0.802, "structure_is_by_analogy": true}], "energy_above_that_mixture_meV_per_atom": 89}, "run_times": {"relaxation_and_ground_state": ["The learned potential PET-MAD, first guess at the structure, which DFT may not use (8 atoms): 11 s on 4 vCPUs (AMD EPYC).", "r²SCAN single point, 6 runs (8 atoms): from 16 s (168 k-points, light settings) to 94 s (48 k-points, spin-polarised) on 4 vCPUs (AMD EPYC), summing to 4.4 min.", "r²SCAN single point, 9 runs (spin-polarised): from 21 s (16 atoms, 72 k-points, light settings) to 2.6 min (32 atoms, 40 k-points, light settings) on 16 vCPUs (AMD EPYC), summing to 7.6 min.", "r²SCAN relaxation, 2 runs (spin-polarised): 43 s (8 atoms, 196 k-points, 5 steps) and 2.6 min (16 atoms, 252 k-points, 4 steps) on 16 vCPUs (AMD EPYC).", "r²SCAN single point with band energies (8 atoms, 504 k-points, bands at 186 k-points, spin-polarised): 69 s on 16 vCPUs (AMD EPYC).", "Together these used 3.5 vCPU-hours."]}}